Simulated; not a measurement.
{"formula": "Ag3Au2In2", "space_group": "C2/m", "property": "plasma frequency and Fermi velocity", "method": {"name": "r²SCAN", "program": "The DFT code and BoltzTraP2 26.3.1", "known_error": "In our tests on 28 metals, its plasma frequencies missed the measured ones by 13% in the median and were mostly too high, most of all in the magnets Fe and FeSn, at 1.7 and 2.6 times the measured."}, "notes": ["BoltzTraP2 interpolated the bands from 3350 irreducible k-points. The sums over the Fermi surface are at 300 K, without spin–orbit coupling. The plasma frequency is Drude's, unscreened. All electrons are taken to have one mean free path λ, which isn't calculated. Correlations that make electrons heavier are left out."], "structure": {"cell": {"a": 9.595, "b": 4.024, "c": 6.859, "beta": 96.82}, "sites": [["Ag", "2a", 0, 0, 0], ["Ag", "4i", 0.2907, 0, 0.8703], ["Au", "4i", 0.4164, 0, 0.2854], ["In", "4i", 0.1337, 0, 0.4057]], "relaxed_in": "r²SCAN", "starting_structure": "a calculated one from the Alexandria database"}, "values": {"plasma_frequency_eV": 7.36, "rms_fermi_velocity_1e5_m_per_s": 12.2, "resistivity_times_mean_free_path_1e-16_ohm_m2": 11.4, "lowest_plasma_frequency_eV": 6.96, "highest_plasma_frequency_eV": 7.75, "resistivity_times_mean_free_path_along_best_axis_1e-16_ohm_m2": 10.4, "resistivity_times_mean_free_path_along_worst_axis_1e-16_ohm_m2": 12.4}, "ground_state": {"method": "r²SCAN", "program": "dft", "energy_above_hull_meV_per_atom": 72, "magnetic_order": "none"}, "notes_on_the_results": {"notes": ["The plasma frequency is 7.75 eV along [10−1], 7.35 along b and 6.96 at 18° from [101], with a root mean square of 7.36. On their own k-mesh, these sums have 0.26 states per eV and atom at the Fermi level.", "The resistivity times λ is 10.4 × 10⁻¹⁶ Ω m² along [10−1], 11.6 along b and 12.4 at 19° from [101], with a harmonic mean of 11.4."]}, "run_times": {"this_property": ["r²SCAN single point with band energies, 9 runs (7 atoms, 360 k-points): from 12 s (bands at 164 k-points) to 22 s (bands at 1,116 k-points) on 16 vCPUs (AMD EPYC), summing to 2.6 min.", "BoltzTraP2, band interpolation and Boltzmann transport, 3 runs (7 atoms, 5 bands): from 10 s (437 irreducible k-points) to 12 s (1,214 irreducible k-points) on 4 vCPUs (Intel Xeon), summing to 33 s.", "BoltzTraP2, band interpolation and Boltzmann transport (7 atoms, 5 bands, 3,350 irreducible k-points): 56 s on 32 vCPUs (AMD EPYC).", "Together these used 73 vCPU-minutes."]}}